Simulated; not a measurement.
{"formula": "CaNi3AgB", "space_group": "P6/mmm", "property": "optical response and colour of a metal", "method": {"name": "r²SCAN", "program": "dft", "known_error": "In our tests on 21 metals, its reflectance near 633 nm missed the measured one by 4 percentage points in the median, but by 19 to 28 in copper, TiN and AuAl₂, and in an earlier test by 38 in VN."}, "notes": ["The spectrum is that of independent particles, without local fields or spin–orbit coupling. The free electrons' damping isn't calculated, but taken as 0.1 eV. The transitions between bands are smeared by 0.1 eV, and their lifetimes, which would smooth peaks and dips, are left out.", "A reflectance is a flat surface's at normal incidence, and the colour is that of its mirror reflection in daylight. They and ε are means over polarisations. The film is free-standing and has that mean ε, and the sunlight is AM1.5G. The sphere is far smaller than the wavelength, and a value for a range is a mean over photon energy.", "The lowest plasmon is taken as the first energy at which ε₁ rises through zero with an ε₂ under 2, or under 5 if that zero is sharp. The strongest peak of energy loss can lie far higher. Over 8 eV ε₁ often grazes zero, so the plasmon can be many eV wide, and another zero could have counted. Its energy hasn't been tested against measurement."], "values": {"unscreened_plasma_energy_of_free_electrons_eV": 3.84, "least_unscreened_plasma_energy_over_polarisations_eV": 2.81, "polarisation_of_plasmon_and_onset": "along c", "lowest_plasmon_eV": 8.49, "interband_onset_eV": null, "reflectance_percent": {"450 nm": 54, "550 nm": 56, "633 nm": 54, "650 nm": 54}, "permittivity_at_633_nm": {"ε1": -1.3, "ε2": 19}, "interband_ε2": {"0.5 eV": 40, "0.75 eV": 47, "1 eV": 38, "1.25 eV": 28, "1.5 eV": 19, "2 eV": 19, "3 eV": 9.9, "5 eV": 5.4}, "plasmonic_quality_−ε1/ε2_at_633_nm": 0.07, "colour_CIELAB": {"L*": 80, "a*": -2, "b*": 2, "C*": 2}, "sunlight_absorbed_by_an_opaque_piece_percent": 40, "daylight_through_a_10_nm_film_percent": 25, "width_of_hyperbolic_range_eV": 0.0, "absorption_of_a_small_sphere_in_water_um2_per_um3": {"400 to 700 nm": 19, "700 to 1350 nm": 5.8}, "mean_interband_ε2_from_800_to_2500_nm": 35}, "structure": {"cell": {"a": 5.15, "c": 7.077}, "sites": [["Ca", "1a", 0, 0, 0], ["Ca", "1b", 0, 0, 0.5], ["Ni", "6i", 0.5, 0, 0.3134], ["Ag", "2c", "1/3", "2/3", 0], ["B", "2d", "1/3", "2/3", 0.5]], "relaxed_in": "r²SCAN", "starting_structure": "a calculated one, made by putting other elements into a structure from the Materials Project or the Crystallography Open Database and relaxing it with the learned potential PET-OMat"}, "ground_state": {"method": "r²SCAN", "program": "dft", "energy_above_hull_meV_per_atom": 0, "magnetic_order": "none"}, "notes_on_the_results": {"notes": ["The free electrons' plasma energy is 3.84 eV (2.8 across c and 5.3 along c). The plasmon is given for light polarised along c, where the crystal conducts best. That polarisation's ε₁ first rises through zero at 4.55 eV, but with an ε₂ of 5.3 that is too damped to count as a plasmon. The lowest zero that is sharp, or has little loss, is the plasmon at 8.49 eV.", "For light polarised along c, the ε₂ of the transitions between bands is already over 1 at 0.3 eV, the lowest energy that is looked at, so no onset is given. A clear window, in which it stays under 1 just above the plasmon, is looked for only where the plasmon lies under 5 eV.", "The absorption of a small sphere of it in water has no strong, clear peak between 0.5 and 5 eV, but rises to 85 μm² per μm³ by 5 eV. The sphere's plasmon needs ε₁ near −3.5 and a small ε₂.", "From 5.92 eV to 7.42 eV, ε₁ is negative for one polarisation and positive for another, and that is the widest of several such stretches. But to count as hyperbolic it has to be larger in size than ε₂ in both, and no such range is 0.05 eV wide. Within that stretch it comes nearest at 6.52 eV, where ε is 0.72 + 3.8i across c and −1.3 + 3.3i along c."]}, "run_times": {"this_property": ["r²SCAN single point with independent-particle optics (12 atoms, 486 k-points, 179 bands, k·p interpolation between the k-points): 2.4 min on 4 vCPUs (AMD EPYC)."]}}